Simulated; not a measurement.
{"formula": "Ba2GeO4", "space_group": "P2_1/c", "property": "point defect", "of": {"defect": "interstitial H"}, "method": {"name": "HSE06 supercell at one k-point, with the atoms held where r²SCAN left them after a search in PBEsol, and corrected for its size", "program": "VASP 6.6.1, with our DFT code for the band gap and the permittivities, and pydefect 0.10.1 for the correction", "known_error": "Hydrogen's levels were 0.09 eV from measured ones on average in eight semiconductors, though in wide gaps it came out deep where a shallow state is also seen."}, "notes": ["Charges from +1 to −1 were calculated, in a supercell of 56 atoms whose images lie 9.7 Å apart. There, at one mean-value k-point, away from Γ, VASP relaxed eleven defect structures with PBEsol, and then, with r²SCAN, the best at each charge that the defect held. A relaxation stops, often at its first step in the second functional, once it is predicted to gain under 4 meV more in the first or 8 meV in the second, and that gain is counted. One that runs out of steps may have up to 50 meV left. The size correction (after Kumagai and Oba) uses a static permittivity of 13 to 21 by axis.", "Only its likeliest places were calculated, so a lower one may have been missed. Only the nearest neighbours are listed, so longer bonds may be left out.", "The remaining notes are on the crystal's structure and ground state.", "The gap in r²SCAN is typically 20 to 30% too narrow, by our tests."], "caution": "Some of these results are doubtful; see the notes after them.", "values": {"host_band_gap_eV": 5.83, "stable_charges": [1, -1], "transition_levels": [{"charges": "+1/-1", "above_valence_band_eV": 4.14, "below_conduction_band_eV": 1.69}]}, "structure": {"cell": {"a": 6.01, "b": 7.61, "c": 11.832, "beta": 118.13}, "sites": [["Ba", "4e", 0.0355, -0.0012, 0.3028], ["Ba", "4e", 0.3192, 0.658, 0.5793], ["Ge", "4e", 0.336, 0.2209, 0.5805], ["O", "4e", 0.1459, 0.1805, 0.1399], ["O", "4e", 0.231, 0.1826, 0.9269], ["O", "4e", 0.299, 0.5074, 0.073], ["O", "4e", 0.3457, 0.7222, 0.3249]], "relaxed_in": "r²SCAN", "starting_structure": "a calculated one from the Alexandria database"}, "ground_state": {"method": "r²SCAN", "program": "our DFT code", "energy_above_hull_meV_per_atom": 0, "magnetic_order": "none"}, "notes_on_the_results": {"notes": ["VASP then ran HSE06 on four of the defect's structures and on the perfect cell, with the atoms held. Those are the states that were stable in r²SCAN or might become so, and the hybrid hasn't tested any other charge. The valence-band top is the perfect cell's highest level, moved by r²SCAN's step from its k-point to the true top, and the gap of 5.8 eV is HSE06's by our DFT code.", "As the Fermi level rises through the gap, the defect's charge goes from +1 to −1. (+1/−1) lies 4.14 eV above the valence-band top and 1.69 eV below the conduction-band bottom. It takes more than one electron at once (negative U), and there the charge 0 lies 0.97 eV higher.", "Counting from the valence-band top, the study from r²SCAN's energies, in the same gap, has (+1/−1) at 4.03 eV.", "At a charge of +1, it has 2 O at 1.12 to 1.32 Å. At a charge of −1, it has 1 Ge at 1.66 Å and 1 Ba at 2.34 Å.", "HSE06 often makes so wide a gap too narrow, by a few tenths of an eV or, in the widest, by over 2 eV, so levels may lie further from one edge or both than is given, and one just inside the true gap may be missed."]}, "run_times": {"this_property": ["Our DFT code, r²SCAN single point (28 atoms, 24 k-points): 15 s on 4 vCPUs (AMD EPYC).", "Our DFT code, HSE06 single point with band energies (28 atoms, 12 k-points, bands at 1 k-point): 2.2 min on 16 vCPUs (AMD EPYC).", "Our DFT code, r²SCAN single point with band energies (28 atoms, 40 k-points, bands at 4 k-points): 11 s on 16 vCPUs (AMD EPYC).", "Our DFT code, r²SCAN DFPT Γ-point phonons, permittivity and Born charges with their ground state (28 atoms, 24 k-points, further k-points of its own for the field's response): 2.0 min on 16 vCPUs (AMD EPYC).", "pydefect, finite-size charge corrections, 19 runs: 2 to 3 s each on 4 vCPUs, summing to 40 s.", "Its runs, timed or not, include those on the perfect crystal, and the semilocal search for the defect's structures."]}}